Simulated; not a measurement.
{"formula": "Ag2HgSnTe2S2", "space_group": "C2", "property": "point defect", "of": {"defect": "N on S's site"}, "method": {"name": "HSE06 supercell at one k-point, with the atoms held where r²SCAN+rVV10 left them after a search in PBEsol, and corrected for its size", "program": "VASP 6.6.1, with our DFT code for the band gap and the permittivities, our DFT code for the step to the valence-band top, and pydefect 0.10.1 for the correction", "known_error": "Only two deep acceptors' levels were checked, which were 0.06 and 0.13 eV deeper than measured. Any check of this hybrid's levels against measurement, here or in the notes, used r²SCAN's step from the supercell's highest filled level to the valence-band top. None was repeated with the hybrid's own step, which is used here. That step is calculated in our DFT code, and is taken to be the same in VASP."}, "notes": ["Only the nearest neighbours are listed, so longer bonds may be left out.", "The remaining notes are on the crystal's structure and ground state.", "The ground state's two gaps alone don't show whether spin–orbit coupling has inverted the bands.", "r²SCAN+rVV10 puts Cu's and Ag's filled d levels too high, so such a compound's gap is typically 0.6 to 1.1 eV too narrow, and can close."], "caution": "Some of these results are doubtful; see the notes after them.", "values": {"host_band_gap_eV": 0.65, "stable_charges": [0, -1], "transition_levels": [{"charges": "0/-1", "above_valence_band_eV": null, "below_conduction_band_eV": null}]}, "structure": {"cell": {"a": 13.695, "b": 6.025, "c": 6.037, "beta": 115.1}, "sites": [["Ag", "4c", 0.247, 0, 0.3164], ["Hg", "2a", 0, 0.5451, 0], ["Sn", "2b", 0, 0.0584, 0.5], ["Te", "4c", 0.1405, 0.7852, 0.8666], ["S", "4c", 0.1143, 0.2687, 0.3588]], "relaxed_in": "r²SCAN+rVV10", "starting_structure": "a calculated one from the Open Quantum Materials Database"}, "ground_state": {"method": "r²SCAN+rVV10", "program": "our DFT code", "energy_above_hull_meV_per_atom": 59, "magnetic_order": "none"}, "notes_on_the_results": {"notes": ["Charges from +1 to −1 were calculated, in a supercell of 48 atoms whose images lie 11.4 Å apart. There, at one mean-value k-point, away from Γ, VASP relaxed ten defect structures with PBEsol, and then, with r²SCAN+rVV10, the best at each charge that the defect held. A relaxation stops, often at its first step in the second functional, once it is predicted to gain under 4 meV more in the first or 8 meV in the second, and that gain is counted. One that runs out of steps may have up to 50 meV left. The size correction (after Kumagai and Oba) uses a static permittivity of 13.5 to 17.2 by axis, from our DFT code's perturbation theory with r²SCAN. That functional gives this crystal a direct gap of only 0.26 eV, so the permittivity is a rough one, from a coarse k-mesh that avoids the points of high symmetry.", "VASP then ran HSE06 on three of the defect's structures and on the perfect cell, with the atoms held. Those are the states that were stable in r²SCAN or might become so, and the hybrid hasn't tested any other charge. The valence-band top is the perfect cell's highest level, moved by HSE06's own step from its k-point to the true top, and the gap of 0.7 eV is HSE06's by our DFT code. These values leave out spin–orbit coupling, which narrows the ground state's gap by 0.07 eV. The step from the perfect cell's highest filled level to the valence-band top is 0.23 eV, by two HSE06 runs in our DFT code on r²SCAN+rVV10's structures: the perfect supercell at its one k-point, and the crystal's own cell on a k-mesh. Having only one k-point shifts that level, usually downwards through the exact exchange, and counting the step from it cancels that error.", "A carrier that is widely spread in r²SCAN isn't shown to be localised in the hybrid. In so small a cell its exchange with itself and the size correction then make its level too deep, so that isn't settled. In our tests such acceptors came out 0.15 to 0.35 eV deeper than measured.", "As the Fermi level rises through the gap, the defect's charge goes from 0 to −1. (0/−1) isn't settled, and came out 0.23 eV above the valence-band top and 0.43 eV below the conduction-band bottom. No positive state was found to be stable in the gap (though the crossing (+1/0) lies only 0.20 eV inside the valence band).", "At a charge of −1, it has 1 Sn at 2.01 Å, 2 Ag at 2.21 Å and 1 Hg at 2.22 Å, where S had 1 Sn at 2.43 Å, 2 Ag at 2.50 to 2.53 Å and 1 Hg at 2.65 Å. At a charge of 0, with one unpaired electron and 36% of the atoms' spin on one N, it has 1 Sn at 2.03 Å, 2 Ag at 2.17 Å and 1 Hg at 2.27 Å, where S had 1 Sn at 2.43 Å, 2 Ag at 2.50 to 2.53 Å and 1 Hg at 2.65 Å."]}, "run_times": {"this_property": ["Our DFT code, r²SCAN single point, 2 runs (8 atoms): 6 s (48 k-points) and 18 s (200 k-points) on 4 vCPUs (AMD EPYC).", "Our DFT code, r²SCAN single point with band energies (8 atoms, 96 k-points, bands at 194 k-points): 19 s on 16 vCPUs (AMD EPYC).", "Our DFT code, r²SCAN single point with band energies, 3 runs (8 atoms, 96 k-points): from 13 s (bands at 6 k-points) to 19 s (bands at 16 k-points) on 4 vCPUs (AMD EPYC), summing to 48 s.", "Our DFT code, HSE06 single point with band energies, 2 runs (8 atoms, 75 k-points): 2.7 min (bands at 5 k-points) and 2.9 min (bands at 2 k-points) on 16 vCPUs.", "Our DFT code, HSE06 single point (8 atoms, 75 k-points): 60 s on 16 vCPUs (AMD EPYC).", "Our DFT code, r²SCAN single point with band energies (8 atoms, 75 k-points, bands at 4 k-points): 10 s on 4 vCPUs (AMD EPYC 9R45).", "Our DFT code, r²SCAN DFPT permittivity and Born charges with their ground state (8 atoms, 48 k-points): 8.1 min on 4 vCPUs (Intel Xeon 6975P-C).", "Our DFT code, r²SCAN DFPT Γ-point phonons with their ground state (8 atoms, 48 k-points): 46 min on 4 vCPUs (AMD EPYC).", "pydefect, finite-size charge corrections, 11 runs: 2 to 4 s each on 4 vCPUs, summing to 33 s.", "Our DFT code, HSE06 single point of the perfect supercell for the step to the valence-band top (48 atoms, 1 k-point): 29 s on 16 vCPUs (Intel Xeon).", "Our DFT code, HSE06 single point with band edges for the step to the valence-band top (8 atoms, 100 k-points): 37 s on 16 vCPUs (Intel Xeon).", "Its runs, timed or not, include those on the perfect crystal, and the semilocal search for the defect's structures."]}}